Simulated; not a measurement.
{"material": "amorphous SiO₂/largely crystalline HfO₂ with an oxide layer of 75% B and 25% Lu", "family": "dipole layers between amorphous silica and largely crystalline hafnia", "design": {"dopant": "Lu", "codopant": "B", "share": 75}, "added_cations_1e14_per_cm2": {"B": 5.44, "Lu": 1.81}, "method": "Learned potentials made this structure. NEP89 quenched the two films, and PET-MAD relaxed them, and then, with every mass set to 25 u, melted the middle of the stack at 5000 K, held it at 3200 K for 4.5 ps, cooled it to 1400 K in 9 ps and then to 100 K, and relaxed it. r²SCAN at 500 eV (PAW, Γ point, dipole correction) then relaxed it for up to 12 steps, towards 0.12 eV/Å. Atoms tagged 0 stayed where the potentials put them, and those tagged 2 moved as one body. The undoped stacks' and crystalline oxides' values were calculated beforehand in the DFT code, with the same PAW files. A threshold shift is the vacuum step of a blank, which is the same stack with a layer of HfO₂, less this stack's.", "check_against_measurements": "This method missed its check: for six elements, differences between mean shifts were 0.32 V off, where 0.25 was allowed and predicting no change gives 0.44. That supports a large change's direction, and not its size. The other quantities are unchecked. No measured shift was compared for B. No measured shift was compared for Lu.", "limits": "There is no silicon channel, gate metal or fixed charge, and the layer was put at the interface by hand. The potentials have no explicit long-range electrostatics. PET-MAD's energies favour large dipoles more than r²SCAN's do, so it probably exaggerates differences between layers. The slab's free faces can set its gap. The melt's height is fixed by an assumed volume for each oxide, which the added thickness mostly repeats.", "note": "This is one small glass. Its step scatters from glass to glass by 0.6 to 1.2 V, depending on the layer, so only the mean of many is a prediction. A state's shares are as the DFT code divides it among the atoms, and another division would give other shares.", "zero_of_the_shifts": "The blank only adds HfO₂ to HfO₂, which should shift nothing, yet its vacuum step lies 0.26 ± 0.05 V from that of the stack with no layer, for an unknown cause. So the zero of these shifts is unsure by about that much, and those from the blank were mostly more negative than the measured ones. This layer's mean shift is negative from the blank and positive from the stack with no layer, so the calculation doesn't show which way it moves a threshold.", "threshold_shift_of_all_cells_V": {"mean": -0.133, "standard_error": 0.079, "cells": 128, "mean_from_the_stack_with_no_layer": 0.132}, "r2SCAN": {"vacuum_step_hafnia_less_silica_eV": -1.215, "slab_gap_eV": 4.282, "highest_filled_state_shares": {"O": 0.9, "Si": 0.01, "Hf": 0.01, "Lu": 0.06, "B": 0.01}, "lowest_empty_state_shares": {"O": 0.39, "Si": 0.0, "Hf": 0.61, "Lu": 0.0, "B": 0.0}, "threshold_shift_V": -0.051, "largest_force_left_eV_per_angstrom": 0.102, "dopants": {"B": {"effective_coordination_number": 2.95, "oxygen_bond_angstrom": 1.365, "share_of_its_oxygens_on_Si": 0.47, "share_of_its_oxygens_on_Hf": 0.33}, "Lu": {"effective_coordination_number": 4.81, "oxygen_bond_angstrom": 2.205, "share_of_its_oxygens_on_Si": 0.3, "share_of_its_oxygens_on_Hf": 0.6}}, "Si_O_Si_bridges": 41, "oxygens_on_one_Si": 14, "O_O_bonds": 0}, "structure_from_the_learned_potentials": {"cell_angstrom": [10.5, 10.5, 29.0], "elements": "O O Si O O O O O O Si Si O Si Si Si O O O Si O O O Si O O O Si Si O O Si O O O Si O Si O O Si O O O O O Si O Si O Si Si O O Si Si Si O O O O O Si O O O O Si Si O O O O Hf O O Hf Hf O O Hf O O O Hf O O O O O O O O O Hf O O O Hf Hf O O Hf O Hf O O Hf O Hf O Hf O O O Hf O Hf Hf O O O O O Hf Hf O Hf Hf Hf Hf O O O O O O Hf O O O O Hf O O O O Lu B B O B B O O O B O O Lu O O O O B", "tags": "01111011100000101111101111100001011011100010001001100011011011101101010121122121111122211211222211222111122221212111122222112112111111221122222211111111111111111111", "positions_angstrom": [[4.499, 5.243, 8.174], [1.815, 2.009, 9.732], [8.026, 5.779, 16.474], [7.014, 7.771, 9.951], [5.164, 5.342, 12.419], [5.368, 9.921, 8.004], [9.203, 4.672, 16.27], [0.517, 10.0, 10.402], [10.265, 4.04, 12.332], [0.792, 3.009, 8.825], [7.914, 2.068, 6.55], [8.447, 5.785, 8.684], [2.76, 0.124, 5.81], [0.438, 2.083, 6.04], [8.224, 6.653, 10.076], [2.792, 8.955, 5.396], [0.964, 4.437, 14.729], [9.586, 7.543, 10.381], [8.465, 0.639, 15.121], [7.805, 5.682, 11.391], [2.16, 5.496, 12.591], [0.823, 3.657, 5.655], [5.767, 8.072, 10.99], [6.228, 1.289, 9.984], [8.725, 9.616, 11.718], [8.562, 1.986, 11.342], [1.473, 0.818, 10.823], [3.788, 9.513, 8.197], [1.086, 4.467, 8.106], [6.609, 2.054, 5.545], [2.963, 7.455, 6.227], [4.673, 6.987, 10.39], [4.731, 3.863, 5.92], [6.501, 3.183, 12.001], [4.612, 5.458, 9.746], [4.02, 1.155, 5.391], [3.589, 4.691, 12.237], [9.063, 0.022, 16.523], [6.574, 8.295, 12.436], [8.201, 5.135, 7.227], [9.337, 1.757, 5.797], [6.716, 5.608, 6.658], [0.567, 1.632, 11.89], [8.079, 3.522, 7.254], [2.84, 0.066, 7.429], [6.01, 0.874, 8.42], [6.023, 4.718, 9.999], [5.057, 2.26, 6.078], [9.622, 5.495, 6.456], [9.98, 2.734, 11.417], [6.97, 1.751, 11.385], [3.342, 8.028, 7.704], [1.396, 0.926, 5.35], [5.08, 5.308, 6.645], [0.729, 4.965, 13.233], [6.452, 4.737, 11.561], [7.493, 1.018, 7.741], [2.857, 0.281, 11.565], [4.207, 2.564, 18.727], [1.676, 6.366, 6.244], [3.484, 4.638, 10.594], [7.454, 9.664, 12.73], [10.105, 3.273, 9.87], [4.261, 6.503, 5.847], [4.875, 9.434, 11.177], [0.451, 8.478, 12.492], [0.707, 5.04, 6.594], [10.067, 8.912, 11.173], [0.707, 1.94, 7.622], [3.563, 3.492, 13.284], [5.08, 1.998, 7.69], [6.66, 0.546, 12.408], [9.109, 4.652, 22.111], [5.407, 4.908, 19.904], [8.957, 7.132, 16.605], [3.857, 2.066, 23.217], [7.357, 2.067, 23.219], [3.571, 10.248, 17.916], [5.606, 6.015, 23.592], [2.22, 8.788, 18.384], [2.08, 10.064, 20.027], [3.801, 4.891, 17.799], [2.336, 2.668, 16.451], [9.327, 8.858, 17.888], [0.353, 8.789, 21.835], [9.11, 3.21, 23.641], [3.857, 8.788, 21.832], [4.626, 6.332, 15.222], [7.134, 2.485, 18.419], [3.861, 6.067, 21.633], [1.725, 10.073, 15.374], [2.482, 5.958, 15.843], [7.351, 8.787, 21.834], [9.102, 9.901, 22.118], [7.355, 6.068, 21.633], [9.102, 0.767, 23.591], [2.189, 4.836, 19.96], [0.353, 6.261, 19.518], [5.605, 9.905, 22.121], [7.362, 3.538, 21.825], [2.106, 3.208, 23.635], [0.268, 0.999, 19.533], [0.142, 2.436, 17.903], [5.613, 3.868, 18.149], [9.397, 4.764, 19.862], [0.357, 6.069, 21.632], [5.61, 4.655, 22.11], [5.606, 0.77, 23.598], [0.354, 7.312, 23.221], [9.462, 7.579, 19.372], [3.856, 7.313, 23.221], [5.558, 0.004, 19.847], [9.101, 8.456, 23.646], [7.273, 1.762, 15.336], [8.977, 3.585, 18.375], [2.082, 7.366, 19.789], [0.392, 5.998, 16.086], [0.355, 2.065, 23.215], [2.105, 6.013, 23.588], [3.859, 3.537, 21.823], [2.105, 0.766, 23.588], [0.353, 0.818, 21.632], [9.734, 1.418, 14.536], [7.484, 0.726, 19.514], [7.352, 7.312, 23.222], [0.809, 7.62, 17.447], [2.167, 3.496, 18.269], [2.105, 9.9, 22.116], [5.455, 9.375, 17.506], [3.793, 6.128, 19.509], [6.916, 6.018, 15.323], [9.073, 2.091, 19.804], [0.722, 5.02, 17.84], [9.168, 10.112, 19.89], [3.863, 0.818, 21.634], [2.105, 8.456, 23.644], [3.697, 0.89, 19.571], [1.972, 2.087, 19.696], [7.353, 0.818, 21.635], [0.357, 3.538, 21.821], [5.602, 8.459, 23.65], [2.109, 4.652, 22.11], [9.106, 6.015, 23.59], [5.608, 3.212, 23.636], [7.935, 9.823, 14.263], [3.169, 8.234, 15.614], [3.511, 3.963, 15.307], [1.955, 8.815, 15.21], [0.416, 7.608, 13.502], [0.992, 7.863, 14.738], [6.088, 1.776, 16.022], [3.405, 6.878, 15.582], [5.65, 0.618, 16.585], [7.303, 5.09, 17.77], [5.983, 8.075, 16.115], [5.868, 6.883, 15.524], [5.404, 3.013, 16.176], [4.21, 7.816, 18.407], [0.638, 1.206, 16.047], [10.335, 6.359, 13.491], [0.553, 10.13, 18.015], [3.157, 9.575, 9.654], [7.331, 9.514, 18.257], [3.655, 9.932, 10.854]]}, "structure_after_r2SCAN": {"cell_angstrom": [10.5, 10.5, 29.0], "elements": "O O Si O O O O O O Si Si O Si Si Si O O O Si O O O Si O O O Si Si O O Si O O O Si O Si O O Si O O O O O Si O Si O Si Si O O Si Si Si O O O O O Si O O O O Si Si O O O O Hf O O Hf Hf O O Hf O O O Hf O O O O O O O O O Hf O O O Hf Hf O O Hf O Hf O O Hf O Hf O Hf O O O Hf O Hf Hf O O O O O Hf Hf O Hf Hf Hf Hf O O O O O O Hf O O O O Hf O O O O Lu B B O B B O O O B O O Lu O O O O B", "tags": "01111011100000101111101111100001011011100010001001100011011011101101010121122121111122211211222211222111122221212111122222112112111111221122222211111111111111111111", "positions_angstrom": [[4.499, 5.243, 8.174], [1.803, 1.965, 9.728], [8.124, 5.358, 16.493], [7.023, 7.748, 9.95], [5.168, 5.2, 12.396], [5.368, 9.921, 8.004], [9.325, 4.276, 16.304], [0.561, 9.905, 10.464], [10.196, 3.922, 12.353], [0.792, 3.009, 8.825], [7.914, 2.068, 6.55], [8.447, 5.785, 8.684], [2.76, 0.124, 5.81], [0.438, 2.083, 6.04], [8.228, 6.623, 10.083], [2.792, 8.955, 5.396], [1.032, 4.192, 14.685], [9.606, 7.473, 10.393], [8.563, 0.334, 15.196], [7.788, 5.628, 11.369], [2.159, 5.311, 12.564], [0.823, 3.657, 5.655], [5.775, 8.002, 10.999], [6.215, 1.224, 9.997], [8.794, 9.497, 11.798], [8.593, 1.844, 11.248], [1.49, 0.762, 10.824], [3.788, 9.513, 8.197], [1.086, 4.467, 8.106], [6.609, 2.054, 5.545], [2.963, 7.455, 6.227], [4.709, 6.887, 10.418], [4.731, 3.863, 5.92], [6.589, 3.088, 12.004], [4.63, 5.369, 9.751], [4.02, 1.155, 5.391], [3.604, 4.536, 12.213], [9.167, -0.335, 16.571], [6.588, 8.189, 12.438], [8.201, 5.135, 7.227], [9.337, 1.757, 5.797], [6.716, 5.608, 6.658], [0.58, 1.577, 11.884], [8.079, 3.522, 7.254], [2.84, 0.066, 7.429], [6.01, 0.874, 8.42], [6.026, 4.591, 9.984], [5.057, 2.26, 6.078], [9.622, 5.495, 6.456], [9.972, 2.645, 11.392], [7.005, 1.643, 11.381], [3.342, 8.028, 7.704], [1.396, 0.926, 5.35], [5.08, 5.308, 6.645], [0.74, 4.781, 13.224], [6.474, 4.632, 11.542], [7.493, 1.018, 7.741], [2.878, 0.255, 11.585], [4.291, 2.142, 18.731], [1.676, 6.366, 6.244], [3.495, 4.529, 10.569], [7.488, 9.534, 12.754], [10.114, 3.261, 9.877], [4.261, 6.503, 5.847], [4.863, 9.344, 11.221], [0.513, 8.286, 12.512], [0.707, 5.04, 6.594], [10.124, 8.799, 11.226], [0.707, 1.94, 7.622], [3.606, 3.31, 13.228], [5.08, 1.998, 7.69], [6.728, 0.435, 12.415], [9.237, 4.164, 22.11], [5.519, 4.453, 19.904], [9.03, 6.731, 16.605], [3.985, 1.577, 23.215], [7.485, 1.578, 23.217], [3.696, 9.84, 17.911], [5.734, 5.526, 23.59], [2.358, 8.365, 18.358], [2.22, 9.598, 20.022], [3.912, 4.487, 17.79], [2.417, 2.341, 16.423], [9.468, 8.45, 17.887], [0.481, 8.3, 21.834], [9.238, 2.721, 23.639], [3.985, 8.299, 21.83], [4.712, 5.972, 15.228], [7.196, 2.043, 18.454], [3.989, 5.578, 21.631], [1.938, 9.804, 15.265], [2.578, 5.641, 15.878], [7.479, 8.298, 21.832], [9.23, 9.412, 22.117], [7.483, 5.579, 21.631], [9.231, 0.278, 23.589], [2.323, 4.379, 19.97], [0.458, 5.81, 19.545], [5.733, 9.416, 22.12], [7.49, 3.049, 21.823], [2.234, 2.719, 23.633], [0.387, 0.575, 19.538], [0.267, 2.063, 17.94], [5.698, 3.433, 18.15], [9.521, 4.292, 19.861], [0.486, 5.58, 21.63], [5.738, 4.166, 22.108], [5.734, 0.281, 23.596], [0.482, 6.823, 23.22], [9.587, 7.129, 19.345], [3.984, 6.824, 23.22], [5.676, -0.443, 19.835], [9.229, 7.967, 23.644], [7.408, 1.479, 15.455], [9.044, 3.142, 18.378], [2.193, 6.907, 19.728], [0.487, 5.655, 16.107], [0.484, 1.576, 23.213], [2.233, 5.524, 23.586], [3.988, 3.048, 21.821], [2.233, 0.277, 23.586], [0.481, 0.329, 21.63], [9.84, 1.094, 14.605], [7.598, 0.263, 19.506], [7.48, 6.823, 23.221], [0.89, 7.308, 17.385], [2.273, 3.078, 18.286], [2.233, 9.411, 22.114], [5.576, 8.963, 17.489], [3.918, 5.692, 19.508], [6.997, 5.568, 15.344], [9.167, 1.632, 19.785], [0.879, 4.672, 17.837], [9.306, 9.655, 19.869], [3.991, 0.329, 21.632], [2.233, 7.967, 23.642], [3.815, 0.451, 19.575], [2.088, 1.635, 19.697], [7.481, 0.329, 21.633], [0.486, 3.049, 21.819], [5.73, 7.97, 23.648], [2.237, 4.163, 22.108], [9.234, 5.526, 23.588], [5.736, 2.723, 23.634], [7.941, 9.604, 14.297], [3.3, 7.915, 15.695], [3.592, 3.647, 15.287], [2.127, 8.528, 15.191], [0.499, 7.404, 13.517], [1.168, 7.596, 14.712], [6.175, 1.402, 16.046], [3.513, 6.549, 15.622], [5.762, 0.204, 16.548], [7.405, 4.657, 17.786], [6.122, 7.667, 16.106], [5.978, 6.472, 15.528], [5.443, 2.607, 16.179], [4.348, 7.393, 18.413], [0.78, 0.834, 16.074], [10.37, 6.176, 13.528], [0.711, 9.759, 17.991], [3.187, 9.591, 9.66], [7.446, 9.076, 18.245], [3.673, 9.898, 10.88]]}, "run_times": ["melt and quench of 2 cells with the learned potential PET-MAD, 64 runs (164 atoms): 1,990 to 3,538 s each on 4 vCPUs (AMD EPYC, Intel Xeon).", "r²SCAN relaxation, 128 runs (164 atoms): 103 to 1,039 s each on 16 vCPUs (AMD EPYC, Intel Xeon).", "HSE06 single point, 4 runs (164 atoms): 439 to 869 s each on 16 vCPUs (AMD EPYC, Intel Xeon)."]}